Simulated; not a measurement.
{"formula": "BaNiCuSi", "space_group": "P6_3mc", "property": "electric field gradients and quadrupole couplings", "method": {"name": "r²SCAN", "program": "our DFT code", "known_error": "In our tests on 74 crystals, 83 quadrupole couplings of various elements lay typically 10% from the measured ones, and within 25% four times in five, though small ones can be far off."}, "notes": ["The gradients are for atoms at rest. Vzz is the tensor's principal value of largest size. A coupling is the size of eQVzz/h, for the isotope's tabulated quadrupole moment Q (Stone, IAEA, INDC(NDS)-0833, 2021).", "The gradient at Ni is less sure than the known error says. In our repeats of gradients over 0.3 × 10²¹ V/m² that passed our other checks, our DFT code's and VASP's sizes differed by over a quarter at 17 of 48 sites of Ni and 12 of 44 of Ir, against 4% of all others."], "caution": "Some of these results are doubtful; see the notes after them.", "values": {"sites": {"Ba": {"Vzz_1e21_V_per_m2": -22.1, "asymmetry": 0.0, "isotope": "137Ba", "quadrupole_coupling_size_MHz": 126, "highest_NQR_line_MHz": 63.1}, "Ni": {"Vzz_1e21_V_per_m2": 4.3, "asymmetry": 0.0, "isotope": "61Ni", "quadrupole_coupling_size_MHz": 16.8, "highest_NQR_line_MHz": 8.41}, "Cu": {"Vzz_1e21_V_per_m2": 7.71, "asymmetry": 0.0, "Vzz_axis": "along c", "isotope": "63Cu", "quadrupole_coupling_size_MHz": 41.0, "highest_NQR_line_MHz": 20.5}, "Si": {"Vzz_1e21_V_per_m2": 3.8, "asymmetry": 0.0}}}, "structure": {"cell": {"a": 4.094, "c": 11.265}, "sites": [["Ba", "2b", "1/3", "2/3", 0], ["Ni", "2b", "1/3", "2/3", 0.2787], ["Cu", "2b", "1/3", "2/3", 0.7213], ["Si", "2a", 0, 0, 0.2602]], "relaxed_in": "r²SCAN", "starting_structure": "a calculated one from the Open Quantum Materials Database"}, "ground_state": {"method": "r²SCAN", "program": "our DFT code", "energy_above_hull_meV_per_atom": 36, "magnetic_order": "none"}, "notes_on_the_results": {"notes": ["By Löwdin's projections, Cu's d orbitals hold 9.71 electrons, and dxy + dx²−y² − (dxz + dyz)/2 − dz² is −0.06, with z along the axis of Vzz. These counts move charge from anions to cations, so they compare only between sites with like neighbours, and to about 0.03 electron. A positive imbalance makes Vzz more positive, but uneven p orbitals, which aren't counted, often outweigh it.", "At Ba, Ni and Si, a coarser mesh of k-points may change the gradient by up to a quarter, or by 0.04 × 10²¹ V/m² where it is small."]}, "run_times": {"this_property": ["Our DFT code, r²SCAN single point with electric field gradients (8 atoms, 3,200 k-points): 31 s on 16 vCPUs (AMD EPYC).", "Our DFT code, r²SCAN single point with electric field gradients (8 atoms, 1,536 k-points): 58 s on 4 vCPUs (AMD EPYC).", "Our DFT code, r²SCAN single point (8 atoms, 720 k-points): 31 s on 4 vCPUs (AMD EPYC).", "Together these used 14 vCPU-minutes."]}}